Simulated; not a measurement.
{"formula": "CdSnP2", "space_group": "I-42d", "property": "the elastic constants, and the bulk, shear and Young's moduli, in HSE06", "method": {"name": "small strains in HSE06, starting from the crystal as relaxed in HSE06", "program": "dft", "run_in": "HSE06", "as_run": ["The DFT code strained the relaxed crystal in HSE06. Its stresses are corrected for a coarse k-mesh by runs of r²SCAN."], "in_general": "The crystal is relaxed in HSE06, with D3 dispersion if its ground state is in HSE06+D3 or has layers, chains or molecules, and strained slightly along each independent direction, in its magnetic order. Each cell's atoms are relaxed on a coarse k-mesh, and r²SCAN's change of stress on a fine one corrects for that, except in magnetic, correlated or nearly gapless insulators. The moduli are Hill's means at 0 K. The DFT code relaxes the crystal and each strained cell's atoms, and gives the stresses. Our own scripts combine them and fit the constants."}, "notes": ["The DFT code strained the relaxed crystal in HSE06. Its stresses are corrected for a coarse k-mesh by runs of r²SCAN."], "values": {"bulk_modulus_in_HSE06_in_GPa": 66, "shear_modulus_in_HSE06_in_GPa": 33, "Young's_modulus_in_HSE06_in_GPa": 84}, "structure": {"cell": {"a": 5.933, "c": 11.585}, "sites": [["Cd", "4a", 0, 0, 0], ["Sn", "4b", 0, 0, 0.5], ["P", "8d", 0.2591, 0.25, 0.125]], "relaxed_in": "HSE06", "starting_structure": "a calculated one from the Materials Project"}, "notes_on_the_results": {"notes": ["Elastic constants in GPa (atoms relaxed under strains of about 1%, x along a and y in the plane of a and b): C₁₁ = 94.5, C₁₂ = 50.4, C₁₃ = 51.9, C₃₃ = 92.6, C₄₄ = 44.2, C₆₆ = 43.0.", "A polycrystal, by Hill's mean: bulk modulus 65.5 GPa, shear modulus 32.7 GPa, Young's modulus 84.2 GPa, Poisson's ratio 0.29.", "Held at the hybrid's lattice and not its own, and with its atoms relaxed, r²SCAN gives a bulk modulus of 65.3 GPa and a shear modulus of 31.5 GPa."]}, "run_times": {"this_calculation": ["r²SCAN relaxation in a fixed cell for the elastic constants, 5 runs (8 atoms, 245 k-points): from 9 s (3 steps) to 54 s (5 steps) on 16 vCPUs, summing to 2.8 min.", "HSE06 relaxation in a fixed cell for the elastic constants, 4 runs (8 atoms, 75 k-points, 2 steps): 1.8 to 3.2 min each on 16 vCPUs, summing to 9.5 min.", "r²SCAN single point for the elastic constants, 8 runs (8 atoms): from 8 s (75 k-points) to 20 s (245 k-points) on 4 vCPUs (AMD EPYC), summing to 1.7 min.", "Together these used 3.4 vCPU-hours."]}}